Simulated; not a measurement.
{"formula": "Rb2Hg2PdCl8", "space_group": "C2/m", "property": "shifts of the vibrations at Γ with pressure", "method": {"name": "harmonic modes at Γ, from force constants by displacements in r²SCAN+rVV10, in cells with 2% less and more volume, with the shape and atoms relaxed", "program": "The DFT code, with our own scripts for the modes and their slopes", "known_error": "In our tests on 14 insulators without moments, half of 62 measured slopes, all under 10 cm⁻¹ per GPa, were met within 0.4, and nine in ten within 1.1."}, "notes": ["A Grüneisen parameter is −d ln ν/d ln V, and a slope is that times the frequency over the bulk modulus, both at zero pressure and 0 K.", "Under 50 cm⁻¹ neither a Grüneisen parameter nor a slope counts as a value, since a small error in the forces can change them much.", "In our tests, two codes' Grüneisen parameters differed by up to 0.15 for lines above 170 cm⁻¹, and mostly by up to 0.4 for those from 90 to 150, and none under 90 was compared. For a line near 90 cm⁻¹ that pressure softens fast, they were −5.9 and −4.4.", "Polar modes are taken at their transverse frequencies.", "The cell's angles change too, so the axes' changes needn't add up to the volume's.", "The values leave out spin–orbit coupling.", "The remaining notes are on the crystal's structure and ground state.", "In our tests on compounds of Rh, Ir, Pd, Pt or Au with oxygen or a halogen, the gap in r²SCAN+rVV10 was typically 30 to 50% narrower than HSE06's, which may itself be too wide."], "values": {"highest_mode_slope_cm-1_per_GPa": 0.0, "highest_mode_gruneisen_parameter": 0.0, "least_gruneisen_parameter_of_modes_from_50_cm-1": -0.13, "modes": [{"frequency_cm-1": 26, "symmetry": "Bg", "allowed_in": "Raman", "gruneisen_parameter": null, "slope_cm-1_per_GPa": null, "kinetic_energy_and_motion": "Hg 86%"}, {"frequency_cm-1": 41, "symmetry": "Au", "allowed_in": "infrared", "gruneisen_parameter": null, "slope_cm-1_per_GPa": null, "kinetic_energy_and_motion": "Hg 51%, Rb 18%, Cl 17%"}, {"frequency_cm-1": 44, "symmetry": "Ag", "allowed_in": "Raman", "gruneisen_parameter": null, "slope_cm-1_per_GPa": null, "kinetic_energy_and_motion": "Hg 72%, Rb 19%"}, {"frequency_cm-1": 47, "symmetry": "Bu", "allowed_in": "infrared", "gruneisen_parameter": null, "slope_cm-1_per_GPa": null, "kinetic_energy_and_motion": "Hg 31%, Cl 28%, Rb 27%"}, {"frequency_cm-1": 48, "symmetry": "Bg", "allowed_in": "Raman", "gruneisen_parameter": null, "slope_cm-1_per_GPa": null, "kinetic_energy_and_motion": "Rb 79%, Cl 21%"}, {"frequency_cm-1": 54, "symmetry": "Bu", "allowed_in": "infrared", "gruneisen_parameter": 1.5, "slope_cm-1_per_GPa": 4.4, "kinetic_energy_and_motion": "Hg 51%, Rb 28%"}, {"frequency_cm-1": 55, "symmetry": "Au", "allowed_in": "infrared", "gruneisen_parameter": 1.8, "slope_cm-1_per_GPa": 5.3, "kinetic_energy_and_motion": "Cl 90%"}, {"frequency_cm-1": 57, "symmetry": "Ag", "allowed_in": "Raman", "gruneisen_parameter": 1.8, "slope_cm-1_per_GPa": 5.4, "kinetic_energy_and_motion": "Hg 56%, Cl 25%, Rb 20%"}, {"frequency_cm-1": 66, "symmetry": "Ag", "allowed_in": "Raman", "gruneisen_parameter": 1.2, "slope_cm-1_per_GPa": 4.2, "kinetic_energy_and_motion": "Rb 50%, Hg 40%"}, {"frequency_cm-1": 73, "symmetry": "Au", "allowed_in": "infrared", "gruneisen_parameter": 1.6, "slope_cm-1_per_GPa": 6.2, "kinetic_energy_and_motion": "Rb 51%, Pd 25%, Cl 24%"}, {"frequency_cm-1": 74, "symmetry": "Bg", "allowed_in": "Raman", "gruneisen_parameter": 2.6, "slope_cm-1_per_GPa": 10.6, "kinetic_energy_and_motion": "Cl 96%"}, {"frequency_cm-1": 76, "symmetry": "Ag", "allowed_in": "Raman", "gruneisen_parameter": 2.4, "slope_cm-1_per_GPa": 9.8, "kinetic_energy_and_motion": "Rb 85%"}, {"frequency_cm-1": 77, "symmetry": "Bu", "allowed_in": "infrared", "gruneisen_parameter": 2.4, "slope_cm-1_per_GPa": 9.8, "kinetic_energy_and_motion": "Rb 43%, Pd 27%, Cl 27%"}, {"frequency_cm-1": 87, "symmetry": "Bg", "allowed_in": "Raman", "gruneisen_parameter": 1.3, "slope_cm-1_per_GPa": 6.1, "kinetic_energy_and_motion": "Cl 92%"}, {"frequency_cm-1": 91, "symmetry": "Au", "allowed_in": "infrared", "gruneisen_parameter": 1.8, "slope_cm-1_per_GPa": 8.9, "kinetic_energy_and_motion": "Cl 93%"}, {"frequency_cm-1": 92, "symmetry": "Bu", "allowed_in": "infrared", "gruneisen_parameter": 1.6, "slope_cm-1_per_GPa": 8.1, "kinetic_energy_and_motion": "Rb 50%, Pd 33%, Cl 16%"}, {"frequency_cm-1": 106, "symmetry": "Ag", "allowed_in": "Raman", "gruneisen_parameter": 2.0, "slope_cm-1_per_GPa": 11.6, "kinetic_energy_and_motion": "Cl 96%"}, {"frequency_cm-1": 107, "symmetry": "Bg", "allowed_in": "Raman", "gruneisen_parameter": 1.3, "slope_cm-1_per_GPa": 7.4, "kinetic_energy_and_motion": "Cl 92%"}, {"frequency_cm-1": 108, "symmetry": "Bu", "allowed_in": "infrared", "gruneisen_parameter": 2.2, "slope_cm-1_per_GPa": 12.9, "kinetic_energy_and_motion": "Cl 82%"}, {"frequency_cm-1": 116, "symmetry": "Bu", "allowed_in": "infrared", "gruneisen_parameter": 1.5, "slope_cm-1_per_GPa": 9.6, "kinetic_energy_and_motion": "Cl 79%"}, {"frequency_cm-1": 121, "symmetry": "Bg", "allowed_in": "Raman", "gruneisen_parameter": 1.6, "slope_cm-1_per_GPa": 10.7, "kinetic_energy_and_motion": "Cl 85%"}, {"frequency_cm-1": 122, "symmetry": "Ag", "allowed_in": "Raman", "gruneisen_parameter": 1.8, "slope_cm-1_per_GPa": 11.8, "kinetic_energy_and_motion": "Cl 78%, Rb 19%"}, {"frequency_cm-1": 128, "symmetry": "Au", "allowed_in": "infrared", "gruneisen_parameter": 1.0, "slope_cm-1_per_GPa": 7.0, "kinetic_energy_and_motion": "Cl 98%"}, {"frequency_cm-1": 153, "symmetry": "Ag", "allowed_in": "Raman", "gruneisen_parameter": 1.1, "slope_cm-1_per_GPa": 8.9, "kinetic_energy_and_motion": "Cl 99%"}, {"frequency_cm-1": 162, "symmetry": "Bu", "allowed_in": "infrared", "gruneisen_parameter": 0.5, "slope_cm-1_per_GPa": 4.4, "kinetic_energy_and_motion": "Cl 71%, Pd 23%"}, {"frequency_cm-1": 175, "symmetry": "Au", "allowed_in": "infrared", "gruneisen_parameter": 0.45, "slope_cm-1_per_GPa": 4.3, "kinetic_energy_and_motion": "Cl 92%"}, {"frequency_cm-1": 198, "symmetry": "Ag", "allowed_in": "Raman", "gruneisen_parameter": 0.9, "slope_cm-1_per_GPa": 9.7, "kinetic_energy_and_motion": "Cl 96%"}, {"frequency_cm-1": 201, "symmetry": "Bu", "allowed_in": "infrared", "gruneisen_parameter": 0.93, "slope_cm-1_per_GPa": 10.2, "kinetic_energy_and_motion": "Cl 89%"}, {"frequency_cm-1": 271, "symmetry": "Bg", "allowed_in": "Raman", "gruneisen_parameter": 0.36, "slope_cm-1_per_GPa": 5.3, "kinetic_energy_and_motion": "Cl 100%; stretches Pd–Cl"}, {"frequency_cm-1": 278, "symmetry": "Ag", "allowed_in": "Raman", "gruneisen_parameter": -0.13, "slope_cm-1_per_GPa": -2.0, "kinetic_energy_and_motion": "Cl 100%; stretches Hg–Cl"}, {"frequency_cm-1": 286, "symmetry": "Bu", "allowed_in": "infrared", "gruneisen_parameter": -0.12, "slope_cm-1_per_GPa": -1.8, "kinetic_energy_and_motion": "Cl 100%; stretches Hg–Cl"}, {"frequency_cm-1": 307, "symmetry": "Ag", "allowed_in": "Raman", "gruneisen_parameter": 0.48, "slope_cm-1_per_GPa": 8.1, "kinetic_energy_and_motion": "Cl 100%; stretches Pd–Cl"}, {"frequency_cm-1": 324, "symmetry": "Bu", "allowed_in": "infrared", "gruneisen_parameter": 0.03, "slope_cm-1_per_GPa": 0.6, "kinetic_energy_and_motion": "Cl 67%, Pd 19%; stretches Hg–Cl and Pd–Cl"}, {"frequency_cm-1": 325, "symmetry": "Au", "allowed_in": "infrared", "gruneisen_parameter": 0.39, "slope_cm-1_per_GPa": 6.9, "kinetic_energy_and_motion": "Cl 57%, Pd 43%; stretches Pd–Cl"}, {"frequency_cm-1": 337, "symmetry": "Bu", "allowed_in": "infrared", "gruneisen_parameter": 0.22, "slope_cm-1_per_GPa": 4.1, "kinetic_energy_and_motion": "Cl 68%, Pd 21%; stretches Pd–Cl and Hg–Cl"}, {"frequency_cm-1": 339, "symmetry": "Ag", "allowed_in": "Raman", "gruneisen_parameter": 0.0, "slope_cm-1_per_GPa": 0.0, "kinetic_energy_and_motion": "Cl 78%, Hg 22%; stretches Hg–Cl"}], "bulk_modulus_GPa": 18, "percent_change_of_axes_for_1_percent_of_volume": {"a": 0.22, "b": 0.39, "c": 0.41}}, "structure": {"cell": {"a": 11.426, "b": 6.698, "c": 9.665, "beta": 109.36}, "sites": [["Rb", "4i", 0.3969, 0, 0.172], ["Hg", "4i", 0.1335, 0, 0.4015], ["Pd", "2a", 0, 0, 0], ["Cl", "4i", 0.0844, 0, 0.6937], ["Cl", "4i", 0.3503, 0, 0.5051], ["Cl", "8j", 0.1341, 0.2412, 0.1361]], "relaxed_in": "r²SCAN+rVV10", "starting_structure": "a calculated one from the Materials Project"}, "ground_state": {"method": "r²SCAN+rVV10", "program": "dft", "energy_above_hull_meV_per_atom": 0, "magnetic_order": "none"}, "notes_on_the_results": {"notes": ["A separate calculation of its harmonic spectrum, by frozen waves, found no imaginary mode at its own wavevectors."]}, "run_times": {"this_property": ["r²SCAN+rVV10 relaxation in a fixed cell, 7 runs (13 atoms, 120 k-points): from 13 s (1 step) to 29 s (4 steps) on 16 vCPUs (AMD EPYC), summing to 2.4 min.", "r²SCAN+rVV10 finite-difference Γ-point phonons with their ground state, 3 runs (13 atoms, 48 k-points): 98 s to 3.0 min each on 16 vCPUs (Intel Xeon), summing to 7.1 min.", "Together these used 2.5 vCPU-hours."]}}